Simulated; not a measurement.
{"formula": "AsSeCl", "space_group": "P2_1/c", "property": "Bader charges", "method": {"name": "r²SCAN+rVV10, with Bader's analysis of the density", "program": "our DFT code", "known_error": "In our tests on over 100 crystals, our DFT code's and VASP's mean charges of an element differed by 0.01 e in the median, and by about 0.3 e at most, in perchlorates, where our DFT code's match a calculation with all the electrons."}, "notes": ["A Bader charge is not an oxidation state: in a salt it's usually smaller, and in an alloy it also counts how the atoms share the space.", "Our own script averages the atoms' charges, and gives any maximum of the density on a bond between two like atoms of a non-metal or metalloid to those atoms.", "The remaining notes are on the crystal's structure and ground state.", "The gap in r²SCAN+rVV10 is typically 20 to 30% too narrow, by our tests."], "caution": "The crystal's structure or ground state is in some doubt; see the notes after the results.", "values": {"mean_charges_e": {"As": 0.82, "Se": -0.3, "Cl": -0.51}, "mean_basin_volumes_Å3": {"As": 19.2, "Se": 28.8, "Cl": 29.9}}, "structure": {"cell": {"a": 8.346, "b": 4.036, "c": 12.737, "beta": 133.5}, "sites": [["As", "4e", 0.0158, 0.3434, 0.3748], ["Se", "4e", 0.2339, 0.0579, 0.8173], ["Cl", "4e", 0.2892, 0.49, 0.0689]], "relaxed_in": "r²SCAN+rVV10", "starting_structure": "a calculated one, made by putting other elements into a structure from the Materials Project or the Crystallography Open Database and relaxing it with the learned potential PET-OMat"}, "ground_state": {"method": "r²SCAN+rVV10", "program": "our DFT code", "energy_above_hull_meV_per_atom": 17, "magnetic_order": "none"}, "notes_on_the_results": {"notes": ["The remaining notes are on the crystal's structure and ground state.", "The crystal's relaxation moved far from the starting structure.", "Learned potentials relaxed some other structures of this formula and put them higher, and DFT didn't calculate them, so one may still be lower."]}, "run_times": {"this_property": ["Our DFT code, r²SCAN+rVV10 single point with Bader charges (12 atoms, 126 k-points): 16 s on 16 vCPUs (AMD EPYC)."]}}